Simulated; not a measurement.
{"formula": "ScCo6Zn6", "space_group": "Immm", "property": "plasma frequency and Fermi velocity", "method": {"name": "r²SCAN", "program": "The DFT code and BoltzTraP2 26.3.1", "known_error": "In our tests on 28 metals, its plasma frequencies missed the measured ones by 13% in the median and were mostly too high, most of all in the magnets Fe and FeSn, at 1.7 and 2.6 times the measured."}, "notes": ["BoltzTraP2 interpolated the bands from 4508 irreducible k-points. The sums over the Fermi surface are at 300 K, without spin–orbit coupling. The plasma frequency is Drude's, unscreened. All electrons are taken to have one mean free path λ, which isn't calculated. Correlations that make electrons heavier are left out.", "These are the figures of the magnetic order that is given, and can change much with that order.", "The remaining notes are on the crystal's structure and ground state.", "r²SCAN puts the magnetic metals Cr, Fe and Co too low in energy beside many of their compounds, so one that has been made can seem unstable, most of all where that element is among its competing phases.", "r²SCAN can give a metal moments that are too large, or that the real one lacks, and can choose the wrong order."], "values": {"plasma_frequency_eV": 4.11, "rms_fermi_velocity_1e5_m_per_s": 5.3, "resistivity_times_mean_free_path_1e-16_ohm_m2": 17.8, "lowest_plasma_frequency_eV": 3.44, "highest_plasma_frequency_eV": 5.12, "resistivity_times_mean_free_path_along_best_axis_1e-16_ohm_m2": 13.2, "resistivity_times_mean_free_path_along_worst_axis_1e-16_ohm_m2": 21.8, "spin_polarisation_of_current_percent": 76}, "structure": {"cell": {"a": 4.832, "b": 8.382, "c": 8.443}, "sites": [["Sc", "2a", 0, 0, 0], ["Co", "4j", 0.5, 0, 0.237], ["Co", "8k", 0.25, 0.25, 0.25], ["Zn", "4g", 0, 0.3462, 0], ["Zn", "4h", 0, 0.3076, 0.5], ["Zn", "4i", 0, 0, 0.3313]], "relaxed_in": "r²SCAN", "starting_structure": "a calculated one from the Alexandria database"}, "ground_state": {"method": "r²SCAN", "program": "dft", "energy_above_hull_meV_per_atom": 5, "magnetic_order": "ferromagnetic"}, "notes_on_the_results": {"notes": ["The plasma frequency is 5.12 eV along c, 3.55 along a and 3.44 along b, with a root mean square of 4.11.", "The resistivity times λ is 13.2 × 10⁻¹⁶ Ω m² along c, 21.3 along a and 21.8 along b, with a harmonic mean of 17.8.", "The mean plasma frequency is 3.86 eV for the majority spin and 1.41 eV for the minority spin, which add in squares. In these sums the two spins have 0.19 and 0.11 states per eV and atom, with root-mean-square velocities of 6.24 and 3.03 × 10⁵ m/s. With one relaxation time, the current's spin polarisation is 76%, in favour of the majority spin."]}, "run_times": {"this_property": ["r²SCAN single point with band energies, 21 runs (13 atoms, 600 k-points, spin-polarised): from 27 s (bands at 89 k-points) to 67 s (bands at 451 k-points) on 16 vCPUs (AMD EPYC), summing to 20 min.", "BoltzTraP2, band interpolation and Boltzmann transport, 4 runs (13 atoms): from 13 s (18 bands, 89 irreducible k-points) to 28 s (18 bands, 1,408 irreducible k-points) on 4 vCPUs (AMD EPYC), summing to 77 s.", "BoltzTraP2, band interpolation and Boltzmann transport (13 atoms, 18 bands, 4,508 irreducible k-points): 76 s on 32 vCPUs (Intel Xeon).", "Together these used 6.0 vCPU-hours."]}}